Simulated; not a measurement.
{"subject": "A step of wet etching: the Si–Ge bond of SiH₂(OH)–GeH₃, attacked in water by HF, with 3 further water molecules", "context": "The cluster is a free molecule that stands for one site of SiGe, with no lattice to hold it. The etchant is met in dilute HF. Clusters and etchants are crossed systematically, so this needn't be a workable etch, and one step's rate isn't a film's etch rate.", "cluster_smiles": "O[SiH2:1][GeH3:2]", "etchant_smiles": "[FH:3]", "numbered_atoms": "1 is the centre, 2 leaves it, and 3 or an atom like it attacks. Protons on N, O, S and halogens are free to move, so the names are of the starting forms.", "total_charge": 0, "method": {"search": "A learned potential (OrbMol-v2), with a correction for the solvent that we fitted to DFT, searched at random for the complexes, intermediates and saddles, with protons passing directly or by way of the other molecules. It kept only paths on which the named etchant breaks the named bond, though a water may bind the centre too, and which leave the cluster's other bonds whole. So an attack by another of the molecules, on another bond or on a capping group may be faster. Most of that search ran on a quicker network that we taught to copy the potential, which then refined the lowest. All structures are closed shells, so no path by way of radicals, or of the solid's own electrons and holes, was searched.", "structures_and_vibrations": "B3LYP-D4 in PySCF, in a C-PCM continuum of water with SMD's radii (but at least 2 Å for metals), then converged the lowest candidates, followed each saddle downhill to both its ends by relaxations in short steps, and gave the vibrations, by differences of its forces. Its basis is def2-SVP on H to F, and def2-TZVP on heavier atoms without the main groups' f functions, with diffuse functions on N, chalcogens and halogens. Every structure, vibration and energy here is from DFT or beyond. ", "energies": "Final energies are single points by PySCF, in the def2-TZVPD basis with density fitting, in SMD's continuum of water at 25 °C, with SMD18's radii for Br and I and at least 2 Å for each metal. Elements past Kr have def2's scalar-relativistic core potentials, and there is no other relativity, no spin–orbit coupling and no counterpoise correction. The second continuum is C-PCM, with 1.2 times the van der Waals radii (1.32 Å for H, and at least 2.4 Å for metals) and no surface tensions. The values in a vacuum are on the same structures. There most ions with two or more negative charges don't bind their last electrons, which only the basis holds in. CCSD(T) is a composite estimate of its basis limit in a vacuum, with ωB97M-V's solvation energy added: Hartree–Fock in quadruple zeta, MP2's correlation extrapolated from triple and quadruple zeta (both by PySCF), and Psi4's DLPNO-CCSD(T) less its local MP2 in triple zeta, with its normal cut-offs, but for a tight one on pairs and looser ones on triples. The bases are jun-cc-pV(n+d)Z for H, B to F and Al to Cl, cc-pwCVnZ for the d block, and aug-cc-pwCVnZ less its highest diffuse shell for the heavier p block, with core potentials from Cu on. The d block's outer cores and the heavier p block's d shells are correlated, and other cores are frozen. On 14 small reactions of ours, the local approximation was 0.014 eV (0.6% of their mean size) from canonical CCSD(T) on average, and at most 0.04 eV (3%), and bound every complex a little too weakly.", "charges_and_bond_orders": "Charges, Wiberg's bond orders (both in intrinsic atomic orbitals) and frontier levels are ωB97M-V's in SMD. Atoms are numbered by their lines in that point's own structure, and angles are in degrees.", "free_energies": "A free energy adds to each method's energy the zero-point and thermal terms of a rigid rotor and harmonic oscillator, with Grimme's free-rotor entropy for soft modes, at 1 mol/L. Each state is the lowest arrangement that was found for it, with no symmetry number or entropy of conformers, so values are for one bond. Changes of conformer and of hydrogen bonds, the moves of protons away from an intermediate's centre or within the reactants' and products' complexes, and a metal's uptake of water are all taken to be fast.", "barriers_and_rates": "The barrier is the largest rise in free energy along the path, from the separate reactants, their complex, or any intermediate that is reached before that rise's top. B3LYP-D4, with estimated thermal terms, judges which minima off the path are so reached. But where such a minimum seemed deep enough to raise the barrier, and its way in lay within about 30 kJ/mol of that top, ωB97M-V at 25 °C settles it for all methods. Every method's barrier is along the path that is lowest by ωB97M-V, which needn't be its own lowest. Rates are Eyring's, with no tunnelling or recrossing. The continuum is that of pure water at 25 °C at every temperature, which is a rough stand-in for a hot or concentrated bath, and its own entropy is counted in the energy. Bringing molecules together costs a gas's entropy here, so a barrier from the separate reactants probably grows too fast with temperature, by roughly 15 kJ/mol in 100 K, and these rates give no reliable activation energy."}, "known_errors": "These calculations missed their check against measurements, in every method. On 31 measured rates of molecules in water, ωB97M-V's barriers are 13 kJ/mol (17%) off on average, which is over a hundredfold in rate. It orders 49 of 53 clearly different pairs of molecules' rates rightly, but its differences are about as far off as the measured ones are large. Against 19 etch rates of Si, Ge and their compounds, each taken as one site's barrier, it's 27 kJ/mol (30%) off, and orders only 16 of 21 clear pairs rightly, so it doesn't predict selectivities. Its 22 activation energies are 30 kJ/mol (51%) too low on average. No molecule tested an oxidation, fluoride's attack on Si, or any bond of Si or Ge but Si–O, and nothing tested HfO₂, ZrO₂, a low-k film or any III–V compound but AlN. For bonds of Ge, ωB97M-V rightly makes SiGe slower than Si in TMAH, but with a barrier 40 kJ/mol (46%) too high. That of Ge in H₂O₂ is 57 (83%) too high, which wrongly makes it slower than Si there, though it really etches far faster. In our own tests, three new searches in place of the one, with an earlier and less thorough way of following them up, moved 102 barriers by 4 kJ/mol (6%) on average, 13 of them by over 10, and by at most 26. Converging and vibrating the structures again in a triple-zeta basis on every atom moved 21 smaller cases' barriers by 1.2 kJ/mol (1.4%) on average, and by at most 4. The forces leave out the grid's response. Adding it, on a finer grid, moved 34 structures' free energies by 0.3 kJ/mol on average (0.4% of a typical barrier), and by at most 3.", "separate_reactants": {"about": "The zero of every level is the cluster alone at 1 mol/L, and the etchant together with its waters at 1 mol/L, each in the continuum.", "cluster": {"centre": "Si2", "centre's_charge": 0.92, "centre's_neighbours": [{"atoms": "Si2–Ge3", "group": "GeH₃, which leaves", "length_ang": 2.392, "bond_order": 0.96, "charge": 0.18}, {"atoms": "Si2–O1", "group": "OH", "length_ang": 1.669, "bond_order": 0.75, "charge": -0.91, "hydrogen_bonds_accepted": 0, "angle_from_the_leaving_atom": 112}, {"atoms": "Si2–H5", "group": "H", "length_ang": 1.482, "bond_order": 0.93, "charge": -0.16, "angle_from_the_leaving_atom": 111}, {"atoms": "Si2–H6", "group": "H", "length_ang": 1.488, "bond_order": 0.9, "charge": -0.18, "angle_from_the_leaving_atom": 110}], "highest_filled_eV": -9.682, "lowest_empty_eV": 0.951}, "etchant_with_its_waters": {"molecules": "HF + 3 H₂O", "highest_filled_eV": -11.694}}, "mechanism": "associative: the centre takes a new group, and the bond breaks afterwards", "lowest_path_found": [{"point": "the reactants' complex", "molecules": "GeSiH₆O + HF + 3 H₂O", "free_energy_at_25_C_kJ_per_mol": {"ωB97M-V": 21.1, "PBE0-D3(BJ)": 15.3, "r²SCAN-D4": 16.3, "LC-ωPBE-D3(BJ)": 19.7, "CCSD(T)": 23.3, "ωB97M-V in C-PCM": 23.2}, "energy_without_thermal_terms_by_ωB97M-V_kJ_per_mol": -29.8, "centre": "Si2", "centre's_charge": 0.9, "centre's_neighbours": [{"atoms": "Si2–Ge3", "group": "GeH₃, which leaves", "length_ang": 2.394, "bond_order": 0.95, "charge": 0.17}, {"atoms": "Si2–O1", "group": "OH", "length_ang": 1.664, "bond_order": 0.75, "charge": -0.9, "hydrogen_bonds_accepted": 1, "angle_from_the_leaving_atom": 112}, {"atoms": "Si2–H9", "group": "H", "length_ang": 1.488, "bond_order": 0.91, "charge": -0.17, "angle_from_the_leaving_atom": 109}, {"atoms": "Si2–H10", "group": "H", "length_ang": 1.483, "bond_order": 0.93, "charge": -0.15, "angle_from_the_leaving_atom": 111}], "imaginary_modes_counted_as_real_per_cm": ["11i"]}, {"point": "saddle 1", "what": "Between the two ends of its descents, Si2–F4 forms, H15 moves from F4 to O5 and H20 moves from O5 to O7.", "unstable_mode_per_cm": "553i", "that_mode_mostly_changes": ["O7–H20", "O5–H20"], "free_energy_at_25_C_kJ_per_mol": {"ωB97M-V": 53.6, "PBE0-D3(BJ)": 53.9, "r²SCAN-D4": 46.9, "LC-ωPBE-D3(BJ)": 53.0, "CCSD(T)": 69.4, "ωB97M-V in C-PCM": 60.9}, "energy_without_thermal_terms_by_ωB97M-V_kJ_per_mol": 0.0, "note": "By ωB97M-V, with the thermal terms, it lies under a neighbouring minimum, and so is no barrier from that side.", "centre": "Si2", "centre's_charge": 0.94, "centre's_neighbours": [{"atoms": "Si2–Ge3", "group": "GeH₃, which leaves", "length_ang": 2.404, "bond_order": 0.93, "charge": 0.14}, {"atoms": "Si2–O1", "group": "OH", "length_ang": 1.781, "bond_order": 0.55, "charge": -0.92, "hydrogen_bonds_accepted": 1, "angle_from_the_leaving_atom": 97}, {"atoms": "Si2–F4", "group": "F", "length_ang": 1.944, "bond_order": 0.31, "charge": -0.65, "hydrogen_bonds_accepted": 1, "angle_from_the_leaving_atom": 84}, {"atoms": "Si2–H9", "group": "H", "length_ang": 1.482, "bond_order": 0.9, "charge": -0.19, "angle_from_the_leaving_atom": 124}, {"atoms": "Si2–H10", "group": "H", "length_ang": 1.485, "bond_order": 0.91, "charge": -0.18, "angle_from_the_leaving_atom": 116}], "other_changing_bonds": [{"atoms": "F4–H15", "length_ang": 1.517, "bond_order": 0.16}, {"atoms": "O5–H20", "length_ang": 1.208, "bond_order": 0.42}, {"atoms": "O7–H20", "length_ang": 1.212, "bond_order": 0.42}]}, {"point": "intermediate 1", "what": "an adduct", "molecules": "GeSiH₆OF⁻ + H₃O⁺ + 2 H₂O", "free_energy_at_25_C_kJ_per_mol": {"ωB97M-V": 55.0, "PBE0-D3(BJ)": 56.0, "r²SCAN-D4": 49.4, "LC-ωPBE-D3(BJ)": 55.3, "CCSD(T)": 69.8, "ωB97M-V in C-PCM": 63.6}, "energy_without_thermal_terms_by_ωB97M-V_kJ_per_mol": -4.5, "centre": "Si2", "centre's_charge": 0.95, "centre's_neighbours": [{"atoms": "Si2–Ge3", "group": "GeH₃, which leaves", "length_ang": 2.41, "bond_order": 0.92, "charge": 0.12}, {"atoms": "Si2–O1", "group": "OH", "length_ang": 1.806, "bond_order": 0.52, "charge": -0.91, "hydrogen_bonds_accepted": 1, "angle_from_the_leaving_atom": 95}, {"atoms": "Si2–F4", "group": "F", "length_ang": 1.867, "bond_order": 0.35, "charge": -0.66, "hydrogen_bonds_accepted": 1, "angle_from_the_leaving_atom": 86}, {"atoms": "Si2–H9", "group": "H", "length_ang": 1.487, "bond_order": 0.9, "charge": -0.19, "angle_from_the_leaving_atom": 117}, {"atoms": "Si2–H10", "group": "H", "length_ang": 1.485, "bond_order": 0.89, "charge": -0.2, "angle_from_the_leaving_atom": 124}]}, {"point": "saddle 2", "what": "Between the two ends of its descents, Si2–Ge3 breaks.", "unstable_mode_per_cm": "66i", "that_mode_mostly_changes": ["Si2–Ge3"], "free_energy_at_25_C_kJ_per_mol": {"ωB97M-V": 59.9, "PBE0-D3(BJ)": 64.7, "r²SCAN-D4": 59.7, "LC-ωPBE-D3(BJ)": 81.9, "CCSD(T)": 66.6, "ωB97M-V in C-PCM": 69.6}, "energy_without_thermal_terms_by_ωB97M-V_kJ_per_mol": 13.1, "centre": "Si2", "centre's_charge": 1.4, "centre's_neighbours": [{"atoms": "Si2–Ge3", "group": "GeH₃, which leaves", "length_ang": 3.373, "bond_order": 0.16, "charge": -0.36}, {"atoms": "Si2–O1", "group": "OH", "length_ang": 1.668, "bond_order": 0.69, "charge": -0.88, "hydrogen_bonds_accepted": 1, "angle_from_the_leaving_atom": 76}, {"atoms": "Si2–F4", "group": "F", "length_ang": 1.633, "bond_order": 0.6, "charge": -0.6, "hydrogen_bonds_accepted": 0, "angle_from_the_leaving_atom": 172}, {"atoms": "Si2–H9", "group": "H", "length_ang": 1.47, "bond_order": 0.89, "charge": -0.18, "angle_from_the_leaving_atom": 82}, {"atoms": "Si2–H10", "group": "H", "length_ang": 1.471, "bond_order": 0.87, "charge": -0.2, "angle_from_the_leaving_atom": 72}]}, {"point": "intermediate 2", "what": "an intermediate with the bond broken and a new group on the centre", "molecules": "SiH₃OF + GeH₃⁻ + H₃O⁺ + 2 H₂O", "free_energy_at_25_C_kJ_per_mol": {"ωB97M-V": 49.5, "PBE0-D3(BJ)": 51.9, "r²SCAN-D4": 43.5, "LC-ωPBE-D3(BJ)": 71.6, "CCSD(T)": 54.8, "ωB97M-V in C-PCM": 60.6}, "energy_without_thermal_terms_by_ωB97M-V_kJ_per_mol": -0.6, "centre": "Si2", "centre's_charge": 1.45, "centre's_neighbours": [{"atoms": "Si2–Ge3", "group": "GeH₃, which leaves", "length_ang": 4.315, "bond_order": 0, "charge": -0.32}, {"atoms": "Si2–O1", "group": "OH", "length_ang": 1.638, "bond_order": 0.78, "charge": -0.89, "hydrogen_bonds_accepted": 1, "angle_from_the_leaving_atom": 39}, {"atoms": "Si2–F4", "group": "F", "length_ang": 1.627, "bond_order": 0.61, "charge": -0.6, "hydrogen_bonds_accepted": 0, "angle_from_the_leaving_atom": 93}, {"atoms": "Si2–H9", "group": "H", "length_ang": 1.471, "bond_order": 0.9, "charge": -0.18, "angle_from_the_leaving_atom": 148}, {"atoms": "Si2–H10", "group": "H", "length_ang": 1.474, "bond_order": 0.89, "charge": -0.19, "angle_from_the_leaving_atom": 83}], "imaginary_modes_counted_as_real_per_cm": ["15i"]}, {"point": "saddle 3", "what": "Between the two ends of its descents, H8 moves from O1 to Ge3 and H16 moves from O5 to O1.", "unstable_mode_per_cm": "1042i", "that_mode_mostly_changes": ["O1–H8", "Ge3–H8"], "free_energy_at_25_C_kJ_per_mol": {"ωB97M-V": 49.2, "PBE0-D3(BJ)": 47.4, "r²SCAN-D4": 34.2, "LC-ωPBE-D3(BJ)": 65.3, "CCSD(T)": 54.8, "ωB97M-V in C-PCM": 55.6}, "energy_without_thermal_terms_by_ωB97M-V_kJ_per_mol": 11.8, "note": "By ωB97M-V, with the thermal terms, it lies under a neighbouring minimum, and so is no barrier from that side.", "centre": "Si2", "centre's_charge": 1.42, "centre's_neighbours": [{"atoms": "Si2–Ge3", "group": "GeH₃, which leaves", "length_ang": 4.145, "bond_order": 0, "charge": -0.14}, {"atoms": "Si2–O1", "group": "OH", "length_ang": 1.619, "bond_order": 0.85, "charge": -0.94, "hydrogen_bonds_accepted": 1, "angle_from_the_leaving_atom": 40}, {"atoms": "Si2–F4", "group": "F", "length_ang": 1.644, "bond_order": 0.58, "charge": -0.59, "hydrogen_bonds_accepted": 1, "angle_from_the_leaving_atom": 106}, {"atoms": "Si2–H9", "group": "H", "length_ang": 1.477, "bond_order": 0.88, "charge": -0.2, "angle_from_the_leaving_atom": 75}, {"atoms": "Si2–H10", "group": "H", "length_ang": 1.476, "bond_order": 0.88, "charge": -0.2, "angle_from_the_leaving_atom": 145}], "other_changing_bonds": [{"atoms": "O1–H8", "length_ang": 1.203, "bond_order": 0.42}, {"atoms": "O1–H16", "length_ang": 1.52, "bond_order": 0.19}, {"atoms": "Ge3–H8", "length_ang": 1.89, "bond_order": 0.49}, {"atoms": "O5–H16", "length_ang": 1.033, "bond_order": 0.64}], "other_imaginary_modes_counted_as_real_per_cm": ["22i"]}, {"point": "the products' complex", "molecules": "SiH₃OF + GeH₄ + 3 H₂O", "free_energy_at_25_C_kJ_per_mol": {"ωB97M-V": -88.9, "PBE0-D3(BJ)": -71.1, "r²SCAN-D4": -82.4, "LC-ωPBE-D3(BJ)": -79.1, "CCSD(T)": -86.0, "ωB97M-V in C-PCM": -87.3}, "energy_without_thermal_terms_by_ωB97M-V_kJ_per_mol": -130.5, "centre": "Si2", "centre's_charge": 1.45, "centre's_neighbours": [{"atoms": "Si2–Ge3", "group": "GeH₄, which leaves", "length_ang": 4.123, "bond_order": 0, "charge": 0.39}, {"atoms": "Si2–O1", "group": "OH", "length_ang": 1.626, "bond_order": 0.81, "charge": -0.91, "hydrogen_bonds_accepted": 1}, {"atoms": "Si2–F4", "group": "F", "length_ang": 1.629, "bond_order": 0.61, "charge": -0.6, "hydrogen_bonds_accepted": 0}, {"atoms": "Si2–H9", "group": "H", "length_ang": 1.472, "bond_order": 0.89, "charge": -0.19}, {"atoms": "Si2–H10", "group": "H", "length_ang": 1.475, "bond_order": 0.88, "charge": -0.2}]}], "barrier": {"at_25_C_kJ_per_mol": {"ωB97M-V": 59.9, "PBE0-D3(BJ)": 64.7, "r²SCAN-D4": 59.7, "LC-ωPBE-D3(BJ)": 81.9, "CCSD(T)": 69.8, "ωB97M-V in C-PCM": 69.6}, "range_over_the_methods_kJ_per_mol": 22.2, "that_range_as_percent_of_ωB97M-V's_barrier": 37, "by_ωB97M-V_it_runs": "from the separate reactants to saddle 2", "its_parts_by_ωB97M-V_kJ_per_mol": {"energy_in_a_vacuum": 64.7, "the_continuum": -51.6, "zero_point_energy": 3.7, "thermal_enthalpy": 2.1, "minus_T_times_entropy": 40.9}, "the_same_rise_by_the_structures'_B3LYP-D4_kJ_per_mol": 74.3}, "rates": [{"celsius": 25, "barrier_by_ωB97M-V_kJ_per_mol": 59.9, "log10_of_the_rate_per_second_with_1_mol_per_L_of_etchant": {"ωB97M-V": 2.3, "PBE0-D3(BJ)": 1.5, "r²SCAN-D4": 2.3, "LC-ωPBE-D3(BJ)": -1.6, "CCSD(T)": 0.6, "ωB97M-V in C-PCM": 0.6}, "log10_of_the_dilute_rate_constant_from_the_separate_reactants_by_ωB97M-V_L_per_mol_s": 2.3}, {"celsius": 80, "barrier_by_ωB97M-V_kJ_per_mol": 68.6, "log10_of_the_rate_per_second_with_1_mol_per_L_of_etchant": {"ωB97M-V": 2.7, "PBE0-D3(BJ)": 2.0, "r²SCAN-D4": 2.7, "LC-ωPBE-D3(BJ)": -0.5, "CCSD(T)": 1.1, "ωB97M-V in C-PCM": 1.3}}], "other_minima": [{"point": "intermediate 3", "what": "an adduct", "molecules": "GeSiH₇OF + 3 H₂O", "free_energy_at_25_C_kJ_per_mol": {"ωB97M-V": 6.0, "PBE0-D3(BJ)": 12.6, "r²SCAN-D4": 12.9, "LC-ωPBE-D3(BJ)": 11.1, "CCSD(T)": 10.6, "ωB97M-V in C-PCM": 8.5}, "energy_without_thermal_terms_by_ωB97M-V_kJ_per_mol": -48.4, "centre": "Si2", "centre's_charge": 0.94, "centre's_neighbours": [{"atoms": "Si2–Ge3", "group": "GeH₃, which leaves", "length_ang": 2.393, "bond_order": 0.96, "charge": 0.18}, {"atoms": "Si2–O1", "group": "OH₂", "length_ang": 2.216, "bond_order": 0.25, "charge": -0.75, "hydrogen_bonds_accepted": 0, "angle_from_the_leaving_atom": 86}, {"atoms": "Si2–F4", "group": "F", "length_ang": 1.699, "bond_order": 0.49, "charge": -0.65, "hydrogen_bonds_accepted": 0, "angle_from_the_leaving_atom": 99}, {"atoms": "Si2–H9", "group": "H", "length_ang": 1.478, "bond_order": 0.91, "charge": -0.18, "angle_from_the_leaving_atom": 118}, {"atoms": "Si2–H10", "group": "H", "length_ang": 1.478, "bond_order": 0.91, "charge": -0.18, "angle_from_the_leaving_atom": 118}], "imaginary_modes_counted_as_real_per_cm": ["9i"]}], "net_reaction": {"about": "That bond's reaction with the neutral reagent, between separate molecules in the continuum with no explicit water, each at 1 mol/L but for water, which is pure. Against eight measured equilibria, ωB97M-V's net reactions are 28 kJ/mol (109%) too favourable for the four in which HF replaces a borate's OH, and 6 (47%) off on average for the rest. Against the NBS tables (Wagman et al., J. Phys. Chem. Ref. Data 11, Suppl. 2, 1982), ωB97M-V in SMD hydrates a lone HF 14 kJ/mol (43%) too weakly, and a water 4 kJ/mol (16%) too strongly, which by itself makes the side with HF too high.", "smiles": "F + O[SiH2][GeH3] >> O[SiH2]F + [GeH4]", "free_energy_at_25_C_kJ_per_mol": {"ωB97M-V": -136.2, "PBE0-D3(BJ)": -117.9, "r²SCAN-D4": -133.3, "LC-ωPBE-D3(BJ)": -126.2, "CCSD(T)": -132.5, "ωB97M-V in C-PCM": -137.8}, "energy_without_thermal_terms_by_ωB97M-V_kJ_per_mol": -130.7}, "other_saddles_or_held_points": {"about": "These are the structures' own B3LYP-D4 energies, with no thermal terms, above the reactants' complex. None is on the paths above.", "list": [{"between": ["the reactants' complex", "intermediate 3"], "is_a_saddle": true, "energy_kJ_per_mol": 57.4, "changing_bonds_ang": ["O–H 1.58", "Si–F 1.90", "F–H 1.50", "O–H 1.18", "O–H 1.25"]}, {"between": ["intermediate 3", "intermediate 2"], "is_a_saddle": true, "energy_kJ_per_mol": 65.6, "changing_bonds_ang": ["Si–Ge 3.12", "O–H 1.36", "O–H 1.10"]}]}, "starts_in_the_search": 8647, "series": ["Si–GeH₃, with H or OH on the centre, in which what changes is the number of OH groups on the centre", "MH₂(OH)–M′H₃, in which what changes is the elements M and M′", "SiH₂(OH)–GeH₃ with each etchant"], "structures_ang": {"the separate cluster": ["O 0.333 -1.542 1.382", "Si -0.451 -0.952 0.032", "Ge 0.114 1.328 -0.421", "H 1.301 -1.498 1.406", "H -1.893 -1.094 0.346", "H -0.136 -1.789 -1.157", "H 1.632 1.480 -0.653", "H -0.284 2.247 0.753", "H -0.616 1.819 -1.689"], "the reactants' complex": ["O 0.982 -0.178 -1.489", "Si -0.534 0.008 -2.149", "Ge -2.243 -0.006 -0.473", "F 0.568 -1.205 2.550", "O 1.312 -2.251 0.144", "O 1.907 1.773 0.210", "O 0.302 1.160 2.238", "H 1.616 1.126 -0.478", "H -0.804 -1.070 -3.138", "H -0.508 1.309 -2.861", "H -3.643 -0.026 -1.124", "H -2.164 1.247 0.427", "H -2.120 -1.248 0.434", "H 1.020 -1.938 1.028", "H 0.710 -2.978 -0.079", "H -0.606 1.348 1.946", "H 1.754 2.647 -0.180", "H 1.121 -0.975 -0.898", "H 0.441 -0.187 2.415", "H 0.890 1.445 1.477"], "saddle 1": ["O -1.323 -2.024 0.544", "Si 0.394 -1.554 0.499", "Ge 0.230 0.328 1.985", "F 2.212 -0.920 0.229", "O 1.991 0.959 -1.452", "O -2.260 0.060 -0.926", "O -0.312 1.671 -1.644", "H -1.025 1.018 -1.336", "H 0.317 -1.445 -0.978", "H 0.983 -2.789 1.077", "H 1.225 0.212 3.169", "H -1.176 0.508 2.618", "H 0.566 1.672 1.295", "H -1.709 -2.121 1.428", "H 2.127 0.201 -0.789", "H 2.295 0.636 -2.317", "H -2.027 -0.720 -0.351", "H -2.920 0.562 -0.424", "H -0.415 2.466 -1.093", "H 0.829 1.279 -1.534"], "intermediate 1": ["O -0.077 0.653 -2.304", "Si -0.867 1.240 -0.789", "Ge 1.208 1.589 0.385", "F -1.715 1.613 0.832", "O -1.316 -0.652 2.160", "O 0.933 -1.633 -1.433", "O -0.070 -2.338 0.739", "H 0.595 -0.769 -1.831", "H -1.507 2.445 -1.381", "H -1.628 -0.035 -0.756", "H 1.583 0.402 1.309", "H 2.424 1.772 -0.564", "H 1.189 2.837 1.308", "H -0.793 -0.449 2.951", "H -0.571 -1.602 1.288", "H -0.709 -3.044 0.536", "H -1.499 0.224 1.730", "H 0.593 1.245 -2.678", "H 1.889 -1.514 -1.318", "H 0.339 -1.986 -0.183"], "saddle 2": ["O -0.671 -1.611 0.358", "Si -0.994 -0.763 1.757", "Ge 2.368 -0.688 1.492", "F -2.624 -0.705 1.694", "O 1.382 0.992 -1.799", "O -0.867 -0.206 -1.876", "O -2.738 1.486 -1.392", "H 0.294 -1.803 0.336", "H -0.671 -1.501 2.987", "H -0.575 0.647 1.727", "H 2.828 0.405 0.400", "H 3.772 -1.450 1.488", "H 2.716 0.252 2.736", "H -0.851 -0.815 -1.075", "H 1.870 0.734 -0.986", "H 1.969 0.748 -2.534", "H 0.046 0.282 -1.874", "H -1.603 0.488 -1.696", "H -2.382 2.341 -1.099", "H -3.269 1.169 -0.643"], "intermediate 2": ["O -0.118 1.809 0.003", "Si 0.798 2.844 0.882", "Ge -1.576 -0.728 1.354", "F 2.174 2.094 1.320", "O 0.769 -0.033 -1.667", "O 1.802 -1.578 0.091", "O -1.394 -1.252 -2.284", "H -0.677 1.111 0.512", "H 1.195 3.968 0.019", "H 0.126 3.232 2.135", "H -2.312 -1.653 0.266", "H -0.438 -1.817 1.674", "H -2.521 -1.158 2.561", "H -1.247 -2.114 -2.706", "H 1.237 -0.648 -0.984", "H 0.457 0.758 -1.131", "H 2.526 -1.159 0.584", "H 1.078 -1.684 0.743", "H -0.085 -0.533 -1.962", "H -1.795 -1.456 -1.413"], "saddle 3": ["O 0.912 1.013 -0.624", "Si 0.324 1.864 -1.869", "Ge 1.593 -1.982 -0.986", "F -1.319 1.832 -1.819", "O -0.268 0.858 1.631", "O -2.628 1.473 0.762", "O -0.147 -1.623 2.317", "H 1.194 -0.143 -0.803", "H 0.684 1.261 -3.168", "H 0.670 3.296 -1.775", "H 3.088 -2.476 -1.081", "H 1.121 -2.910 0.214", "H 0.968 -2.812 -2.172", "H 0.390 -1.774 3.112", "H -0.216 -0.123 1.923", "H 0.261 0.943 0.747", "H -3.277 0.752 0.804", "H -1.234 1.063 1.374", "H -2.438 1.587 -0.188", "H 0.320 -2.098 1.600"], "the products' complex": ["O 1.079 -0.216 1.253", "Si 1.476 1.250 1.835", "Ge -0.946 1.713 -1.470", "F 2.058 1.088 3.348", "O 1.371 -1.268 -1.312", "O -1.148 -2.349 -1.035", "O -1.277 -1.323 1.484", "H 0.160 -0.612 1.405", "H 2.583 1.794 1.032", "H 0.309 2.143 1.959", "H -1.660 3.006 -1.904", "H -0.893 0.732 -2.653", "H 0.489 2.054 -1.028", "H -1.965 -0.640 1.483", "H 1.373 -0.829 -0.433", "H 1.344 -0.540 -1.952", "H -1.087 -3.315 -1.074", "H -0.234 -2.022 -1.227", "H -1.326 -1.738 0.583", "H -1.705 1.074 -0.296"], "intermediate 3": ["O 0.804 0.879 0.857", "Si 0.273 -0.610 2.410", "Ge -1.122 -1.620 0.750", "F -0.038 -1.677 3.695", "O -1.270 2.154 -0.367", "O 1.808 -0.254 -1.455", "O -0.438 0.901 -2.660", "H 1.242 0.483 0.067", "H -0.205 0.624 3.068", "H 1.732 -0.833 2.329", "H -2.237 -0.656 0.288", "H -1.809 -2.901 1.278", "H -0.315 -2.014 -0.506", "H -0.170 1.481 -3.389", "H -2.080 1.701 -0.084", "H -1.052 1.750 -1.244", "H 1.743 -1.222 -1.416", "H 2.705 -0.067 -1.772", "H 0.033 1.385 0.487", "H 0.396 0.496 -2.332"]}, "run_times": ["search by a learned potential (OrbMol-v2) plus a model of solvation, 2 runs (11 to 20 atoms): 238 to 948 s each on 16 vCPUs (AMD EPYC).", "convergence of saddles, with the descents to their ends, by B3LYP-D4 in C-PCM water, in PySCF, 6 runs (20 atoms): 363 to 573 s each on 8 vCPUs (AMD EPYC, Intel Xeon).", "relaxation of the lowest candidates by B3LYP-D4 in C-PCM water, in PySCF, 5 runs (20 atoms): 201 to 367 s each on 8 vCPUs (AMD EPYC).", "vibrations by B3LYP-D4 in C-PCM water, in PySCF, 8 runs (20 atoms): 253 to 401 s each on 16 vCPUs (AMD EPYC, Intel Xeon).", "search by a learned potential (OrbMol-v2) plus a model of solvation, 4 runs (2 to 9 atoms): 11 to 99 s each on 4 vCPUs (AMD EPYC).", "relaxation of the lowest candidates by B3LYP-D4 in C-PCM water, in PySCF, 5 runs (2 to 11 atoms): 12 to 117 s each on 4 vCPUs (AMD EPYC, Intel Xeon).", "vibrations by B3LYP-D4 in C-PCM water, in PySCF, 5 runs (2 to 11 atoms): 7 to 129 s each on 4 vCPUs (AMD EPYC).", "def2-TZVPD single points in PySCF, in four functionals in SMD water, and in ωB97M-V also in C-PCM and a vacuum, 13 runs (2 to 20 atoms): 11 to 404 s each on 4 vCPUs (AMD EPYC, Intel Xeon)."]}